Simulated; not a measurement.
{"formula": "La5Mg4Ga", "space_group": "P4/mmm", "property": "relaxed structure and formation energy", "method": {"name": "r²SCAN", "program": "dft", "known_error": "On alloys and other crystals with few anions or none in our tests, it missed measured formation enthalpies by 0.05 eV per atom and volumes by 1.5% on average. Its competing phases and elements may have used any of our builds. Put on one zero, their energies agreed within 0.13 meV per atom in nine of ten, but about one magnetic run in fifty ended in another state."}, "notes": ["A learned potential took the relaxation's first steps, and DFT finished it. No distortion of lower symmetry was looked for, except any that an order of spins or orbitals brings, so the crystal may be unstable against one.", "The hull is built from a list of measured and predicted phases of these elements, in the same method. Most of those were relaxed by a learned potential and then loosely by DFT, which in a few left the potential's cell as it was.", "The states at the Fermi level are averaged over about 0.1 eV.", "A label such as La1 counts that element's sites, in the structure's order.", "The formation energy is relative to double hcp La, hcp Mg and α-Ga.", "Our list of phases has no other structure of this formula, so none was compared."], "caution": "Some of these results are doubtful; see the notes after them.", "values": {"formation_energy_eV_per_atom": -0.222, "energy_above_hull_meV_per_atom": 23, "cohesive_energy_eV_per_atom": 3.16, "band_gap_eV": 0.0, "states_at_fermi_level_per_eV_per_atom": 0.81, "unenhanced_sommerfeld_coefficient_mJ_per_K2_per_mol_of_atoms": 1.91, "density_g_per_cm3": 4.67, "volume_Å3_per_atom": 30.6, "magnetic_order": "ferrimagnetic", "kind_of_order_is_decided_in_this_method": false, "net_moment_μB_per_formula_unit": 0.4, "dimensions_of_bonding": 3, "is_polar": false, "nearest_neighbours_Å": {"La–Ga": 3.26, "La–Mg": 3.42}, "neighbours": {"La1": "8 Mg at 3.44 Å and 4 La at 3.91 Å", "La2": "8 Mg (4 at 3.42 and 4 at 3.44 Å) and 4 La at 3.91 Å", "La3": "4 Ga at 3.26 Å, 5 La (1 at 3.48 and 4 at 3.91 Å) and 4 Mg at 3.51 Å", "Mg1": "8 La at 3.44 Å", "Mg2": "8 La (4 at 3.42 and 4 at 3.51 Å)", "Ga": "8 La at 3.26 Å [cube]"}, "shortest_distances_of_other_pairs_Å": {"Mg–Ga": 3.9, "Mg–Mg": 3.91, "Ga–Ga": 3.91}, "lowest_mixture_of_other_formulas": [{"formula": "LaMg", "space_group": "Pm-3m", "share_of_atoms": 0.533, "formation_energy_eV_per_atom": -0.125, "structure_is_from": "the Materials Project"}, {"formula": "La5Ga3", "space_group": "P4/ncc", "share_of_atoms": 0.267, "formation_energy_eV_per_atom": -0.557, "structure_is_from": "the Materials Project"}, {"formula": "LaMg2", "space_group": "Fd-3m", "share_of_atoms": 0.2, "formation_energy_eV_per_atom": -0.15, "structure_is_from": "the Materials Project"}], "energy_above_that_mixture_meV_per_atom": 23}, "structure": {"cell": {"a": 3.906, "c": 20.061}, "sites": [["La", "1a", 0, 0, 0], ["La", "2g", 0, 0, 0.2048], ["La", "2g", 0, 0, 0.4133], ["Mg", "2h", 0.5, 0.5, 0.1023], ["Mg", "2h", 0.5, 0.5, 0.3057], ["Ga", "1d", 0.5, 0.5, 0.5]], "relaxed_in": "r²SCAN", "before_relaxation": {"source": "a calculated one from the Alexandria database", "space_group": "P4/mmm", "cell": {"a": 3.905, "c": 19.819}, "sites": [["La", "1a", 0, 0, 0], ["La", "2g", 0, 0, 0.2041], ["La", "2g", 0, 0, 0.4119], ["Mg", "2h", 0.5, 0.5, 0.1016], ["Mg", "2h", 0.5, 0.5, 0.3051], ["Ga", "1d", 0.5, 0.5, 0.5]]}}, "notes_on_the_results": {"notes": ["The relaxed crystal is itself among the listed phases, one from Alexandria.", "The magnetic order is undecided, since a rougher run with opposed spins, which are slight within the atomic spheres, ended near or below parallel spins and wasn't followed up. DFT often gives a metal weak moments that the real one lacks, so this one's may not be real."]}, "run_times": {"relaxation_and_ground_state": ["The learned potential PET-MAD, first guess at the structure, which DFT may not use (10 atoms): 17 s on 4 vCPUs (AMD EPYC).", "r²SCAN single point, 9 runs: from 12 s (10 atoms, 100 k-points, light settings) to 59 s (10 atoms, 100 k-points, spin-polarised, light settings) on 4 vCPUs (AMD EPYC), summing to 3.8 min.", "r²SCAN single point, 4 runs (spin-polarised): from 11 s to 22 s (both of those: 20 atoms, 81 k-points, light settings) on 16 vCPUs (AMD EPYC), summing to 60 s.", "r²SCAN relaxation (10 atoms, 128 k-points, spin-polarised, 6 steps): 21 s on 16 vCPUs (AMD EPYC).", "r²SCAN single point with band energies (10 atoms, 324 k-points, bands at 96 k-points, spin-polarised): 35 s on 16 vCPUs (AMD EPYC).", "Together these used 47 vCPU-minutes."]}}